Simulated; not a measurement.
{"property": "capture of carriers at a defect's level", "host": "4H-SiC", "formula": "SiC", "space_group": "P6_3mc", "defect": "an interstitial C", "symbol": "C_i", "level": "(-1/-2)", "series": ["Capture at the levels of C_i in 4H-SiC", "Capture at the (-1/-2) level of C_i in 4H-SiC, alone and with a neighbouring defect", "Capture at the (-1/-2) level of interstitials in 4H-SiC", "Capture at the (-1/-2) level of interstitial C, in several hosts"], "method": "Every value is calculated by DFT, and not measured, in our plane-wave PAW DFT code. Each is under its method's name: the screened hybrid HSE06; DD-r²SCAN, which is r²SCAN with a share of 1/ε∞ = 0.151 of unscreened exact exchange; the middle-range hybrid HISS; or plain r²SCAN, whose gap is too narrow. The cell has 160 sites, on r²SCAN's lattice, with a shifted 2×2×2 k-mesh and smooth cutoffs centred on 390 eV (HSE06, DD-r²SCAN, HISS and r²SCAN). Each charge's start came from a search of many sites, shapes and spins in r²SCAN and HSE06, on an earlier build. HSE06 relaxed those starts. To find two states that a downhill path joins, one charge's structure is then given the other charge and relaxed. Each method relaxed both states at those spins, and followed each along the line through the minima, with closed shells kept unpolarised. Lower electronic states were searched for at both minima's structures, and not at the other points. The points take a looser SCF tolerance than the default, which moved a test's energy by under 0.2 meV. Where the carrier leaves its orbital on the defect, the difference of the two curves is extended as a straight line. Levels have Kumagai and Oba's correction (Phys. Rev. B 89, 195205), and count from that method's own band edges. The ions beyond the cell are added, as a second vibration that a point charge displaces, to the relaxation energies, Huang–Rhys factors, light, barriers and cross-sections. Cross-sections follow Alkauskas, Yan and Van de Walle (Phys. Rev. B 90, 075202), on each method's anharmonic curves. All take HSE06's electron–phonon coupling with the bands within 26 meV of the edge, uncorrected for the cell's charge, and a point charge's Sommerfeld factor at HSE06's harmonic mean mass. That analysis is by our own code. There is no spin–orbit coupling, dispersion term, vibrational entropy or narrowing of the gap by vibrations.", "lab_check": {"result": "This kind missed most of the marks that were set before it was compared with measurements. Only its levels passed. The figures are HSE06's, mostly for Si, Ge and GaN, and no gate oxide or silicon nitride was checked.", "levels": "Passed in HSE06 and DD-r²SCAN, and missed in the other two. 55 of 57 were found, and missed by 0.13 eV on average (10% of the gap), and by up to 0.67. DD-r²SCAN's missed by 0.13, HISS's by 0.18 and r²SCAN's by 0.28. Differences within a host missed by 0.14 eV, which is 90% of their mean size, though those over 0.2 eV had the right sign in 93% of pairs. The only three in oxides (Ga₂O₃ and ZnO) were all about 0.4 eV too shallow (34 to 71% of their depth). HSE06's gaps of GaN and AlN are 8% too narrow, and the other hybrids' 5 to 16% too wide. Oxides' gaps may be further off.", "relaxation_energies": "Missed. 20 were too large by 0.17 eV on average (53% of the measured mean), as an offset and not a factor, and the other hybrids' were larger still. In GaN about 0.07 eV of that comes from how the measured ones are defined. Changes within a host were good to 28%, and those over 0.1 eV had the right sign in 96% of pairs. Ten phonon energies were 37% too low, largely as they leave out the ions beyond the cell.", "light": "Missed. All 16 energies were too low, by 0.45 eV on average (17%; DD-r²SCAN's missed by 12% and HISS's by 11%) and by up to 1.3 in ZnO, though changes over 0.2 eV within a host all had the right sign. Ten widths in GaN were within 11% on average, but their order was unreliable.", "cross_sections": "Missed badly. 30 of 44 got a value. The 16 that release under three times their relaxation energy were off by a median factor of 10, and by up to 10⁵. The other 14 were off by a median factor of about 6,000, and by up to 10¹⁰ or more, nearly all too low, as were all 7 at attractive centres.", "barriers": "Missed. The cross-sections' own had a value for only 11, which missed by 0.02 eV on average, or as much as their size. Of the 16 classical barriers on the curves, 8 were under 0.1 eV, and the rest were 0.12 to 2.3 eV. So a high barrier or a small cross-section here doesn't show that the real capture is slow."}, "known_error": "A random sample, of 69 levels of 25 defects, was repeated in HSE06 in a cell about twice as large, at one k-point. In gaps over 2 eV the levels moved by 0.3% of the gap on average, the relaxation energies by 1.5% of their mean and the barriers by 5% of theirs. In narrower gaps those were 1.3%, 7% and 27%, the last mostly in a few cases. Cross-sections typically moved under twofold, but at worst by over 10⁵ (in Ge). By the later, fuller set of those repeats, about one in nine distances between the minima, and one in seven Huang–Rhys factors, moved by 10% or more. Searching 26 crossings in all coordinates changed their barriers by about 20% of their mean, and lowered 5 by over 0.1 eV. In a small cell, VASP's HSE06 repeated 172 sums of the two relaxation energies to 0.3% of their mean in the wider gaps, and to 0.5% in the narrower. In one more it ended in another electronic state, and was 55% higher. A barrier that rests on an extended curve is rough. Searching 61 defects again, with three times the random moves, found a lower state at 7 of their 183 stable charges (4%).", "definitions": "Q is the mass-weighted distance along the straight line from the higher charge's minimum (x = 0) to the lower's (x = 1). A charge's relaxation energy is its energy at the other's structure above its own minimum. Its phonon energy is from the cell's curvature along Q about that minimum, and its Huang–Rhys factor counts the phonons in its relaxation. A barrier on the curves is the least classical energy at which the two states meet, with the carrier at its band's edge. Tunnelling or a crossing off the line can make a real activation energy far lower, and a repulsive centre's field adds to it. Marcus's is (released − λ)²/4λ, for the mean relaxation energy λ, where the two are within twofold. A capture is inverted if it releases more than the final charge's relaxation energy. Light's energies are vertical ones, between the level and that band's edge. They're given where they lie in the gap and both charges keep the carrier on the defect, and don't show that it glows. A width is at half height, for a Gaussian. It takes one vibration along the line for all those in the cell, and so is narrower than they would give wherever soft and stiff ones both take part. A cross-section is for direct capture by many phonons alone, into one final structure, and is the coefficient over √(3kT/m), with the density-of-states mass. It leaves out capture through excited or hydrogen-like states, other vibrations, Auger capture and light, so a real one can be far larger. The carrier is taken to be in its band, though many oxides trap holes by themselves. A host's atom between the sites, with an empty site beside it, has sometimes just swung aside by about 1 Å, with its bonds whole. A small v is a vacancy.", "band_gap_eV": {"HSE06": 3.14, "DD-r²SCAN": 3.5, "HISS": 3.68, "r²SCAN": 2.61}, "level_above_valence_band_eV": {"HSE06": 2.75, "DD-r²SCAN": 2.92, "HISS": 3.14, "r²SCAN": 2.34}, "distance_between_the_minima_u½Å": {"HSE06": 1.02, "DD-r²SCAN": 1.07, "HISS": 1.16, "r²SCAN": 0.98}, "longest_move_of_an_atom_Å": {"HSE06": 0.11, "DD-r²SCAN": 0.12, "HISS": 0.14, "r²SCAN": 0.11}, "part_of_each_relaxation_energy_from_ions_beyond_the_cell_eV": 0.09, "states": [{"charge": -1, "net_spin_μB": 1, "structure_in_HSE06": "One C lies 0.99 Å from a 4-fold site of C, with 1 C at 1.41 Å and 4 Si at 1.72 to 2.24 Å. Of the host's other atoms, these have drawn apart: C–Si from 1.89 to 2.83 Å.", "relaxation_energy_eV": {"HSE06": 0.46, "DD-r²SCAN": 0.49, "HISS": 0.56, "r²SCAN": 0.42}, "phonon_energy_meV": {"HSE06": 54, "DD-r²SCAN": 52, "HISS": 52, "r²SCAN": 52}, "Huang_Rhys_factor": {"HSE06": 7.7, "DD-r²SCAN": 8.4, "HISS": 9.7, "r²SCAN": 7.1}}, {"charge": -2, "net_spin_μB": 0, "structure_in_HSE06": "One C lies 0.98 Å from a 4-fold site of C, with 1 C at 1.47 Å and 3 Si at 1.70 to 1.95 Å. Of the host's other atoms, these have drawn apart: C–Si from 1.89 to 2.84 Å.", "relaxation_energy_eV": {"HSE06": 0.42, "DD-r²SCAN": 0.45, "HISS": 0.5, "r²SCAN": 0.39}, "phonon_energy_meV": {"HSE06": 57, "DD-r²SCAN": 57, "HISS": 57, "r²SCAN": 57}, "Huang_Rhys_factor": {"HSE06": 6.6, "DD-r²SCAN": 7.1, "HISS": 7.9, "r²SCAN": 6.1}}], "electron_capture": {"reaction": "C_i(-1) + e⁻ → C_i(-2)", "centre": "repulsive", "energy_released_eV": {"HSE06": 0.39, "DD-r²SCAN": 0.58, "HISS": 0.54, "r²SCAN": 0.26}, "barrier_on_the_curves_eV": {"HSE06": 0.0, "DD-r²SCAN": 0.01, "HISS": 0.0, "r²SCAN": 0.01}, "Marcus's_barrier_eV": {"HSE06": 0.0, "DD-r²SCAN": 0.01, "HISS": 0.0, "r²SCAN": 0.01}, "emitted_light_eV": {"DD-r²SCAN": 0.13}, "absorbed_light_that_frees_the_carrier_eV": {"HSE06": 0.85, "DD-r²SCAN": 1.07, "HISS": 1.1, "r²SCAN": 0.69}, "direct_multiphonon_cross_section_at_300_K_cm²": {"HSE06": 1.3e-16, "DD-r²SCAN": 1.2e-16, "HISS": 1.6e-16, "r²SCAN": 7.6e-17}, "its_range_among_the_hybrids_in_decades": 0.1, "in_HSE06": {"coupling_eV_per_u½Å": 0.068, "coupling_taken_at": "C_i(-2)", "Sommerfeld_factor_at_300_K": 0.014, "coefficient_at_300_K_cm³_per_s": 2.5e-09, "cross_section_cm²": {"150 K": 3.9e-17, "450 K": 2e-16}, "its_activation_energy_near_300_K_eV": 0.03}}, "hole_capture": {"reaction": "C_i(-2) + h⁺ → C_i(-1)", "centre": "attractive", "energy_released_eV": {"HSE06": 2.75, "DD-r²SCAN": 2.92, "HISS": 3.14, "r²SCAN": 2.34}, "barrier_rests_on_an_extended_curve_in": "HSE06, DD-r²SCAN, HISS and r²SCAN", "barrier_on_the_curves_eV": {"HSE06": "over 2.5", "DD-r²SCAN": "over 2.5", "HISS": "over 2.5", "r²SCAN": "over 2.5"}, "Marcus's_barrier_eV": {"HSE06": "over 2.5", "DD-r²SCAN": "over 2.5", "HISS": "over 2.5", "r²SCAN": 2.29}, "emitted_light_eV": {"HSE06": 2.29, "DD-r²SCAN": 2.43, "HISS": 2.58, "r²SCAN": 1.92}, "its_width_at_0_K_eV": {"HSE06": 0.42, "DD-r²SCAN": 0.43, "HISS": 0.45, "r²SCAN": 0.4}, "absorbed_light_that_frees_the_carrier_eV": {"DD-r²SCAN": 3.37, "HISS": 3.64}, "doubts_on_the_cross_section": "In HSE06 the capture releases over three times its relaxation energy, where one vibration gives far too little, and other routes usually take over. An attractive centre often captures much faster through its hydrogen-like states.", "direct_multiphonon_cross_section_at_300_K_cm²": {"HSE06": "under 1e-24", "DD-r²SCAN": "under 1e-24", "HISS": "under 1e-24", "r²SCAN": "under 1e-24"}, "in_HSE06": {"coupling_eV_per_u½Å": 0.0088, "coupling_taken_at": "C_i(-1)", "Sommerfeld_factor_at_300_K": 27.0}}, "agreement_between_methods": {"the_level_lies": {"in the gap's upper half": "HSE06, DD-r²SCAN, HISS and r²SCAN"}, "the_lower_barrier_on_the_curves_is": {"the electron's": "HSE06, DD-r²SCAN, HISS and r²SCAN"}, "the_electron's_capture_is": {"not inverted": "HSE06 and r²SCAN", "inverted": "DD-r²SCAN and HISS"}, "the_hole's_capture_is": {"inverted": "HSE06, DD-r²SCAN, HISS and r²SCAN"}, "range_of_λ_among_the_hybrids_as_percent_of_its_mean": 18}, "atoms_in_HSE06": {"orbital_that_takes_the_carrier": "By Löwdin's projections at x = 0.5 and one k-point, which can make like atoms differ, it has 42% on C1 (mostly p) and 13% on C2 (mostly p), and 4% on the half of the atoms that is furthest from the defect.", "bonds_and_near_distances_that_change_most_Å_from_-1_to_-2": ["Si3–C1 2.153 → 1.952", "Si2–C5 2.158 → 2.239", "C4–Si3 1.866 → 1.930", "C2–C1 1.411 → 1.470", "Si2–C1 1.967 → 1.915", "Si5–C2 1.824 → 1.778"], "columns": "atom | place at x = 0, in Å from the defect's middle | move to x = 1, in Å | moments at x = 0 and 1, in μB | Bader charges likewise", "nearest_atoms": ["C1 | 0.00 0.00 0.00 | -0.03 -0.11 -0.01 | 0.35 0.00 | -1.58 -2.03", "C2 | 0.84 -0.42 -1.05 | 0.04 0.00 -0.06 | 0.12 0.00 | -2.08 -2.21", "Si1 | -1.48 0.87 -0.07 | 0.04 -0.03 -0.01 | 0.06 0.00 | 2.86 2.87", "Si2 | 0.34 -0.16 1.93 | 0.00 -0.02 -0.06 | 0.03 0.00 | 2.81 2.81", "Si3 | 0.51 -2.08 -0.24 | -0.06 0.09 0.01 | 0.06 0.00 | 2.88 2.91", "Si4 | 2.12 0.65 -0.26 | -0.04 0.00 -0.03 | 0.05 0.00 | 2.88 2.89", "C3 | -1.34 0.81 1.82 | 0.01 -0.01 -0.01 | 0.01 0.00 | -2.83 -2.84", "Si5 | 0.49 -0.24 -2.83 | 0.01 0.00 -0.01 | 0.03 0.00 | 2.87 2.88", "C4 | 2.03 -2.95 -0.88 | -0.02 0.01 0.02 | 0.03 0.00 | -2.87 -2.86", "C5 | 0.41 -0.20 4.09 | 0.00 0.00 0.02 | 0.00 0.00 | -2.76 -2.75"]}, "curves_in_HSE06": {"columns": "x | Q in u½Å | the cell's energy in eV above its own minimum, of C_i(-1) | of C_i(-2). Brackets mark a point that the curve leaves out, as one charge's electrons are changing their state there or before it, and a dash one that wasn't obtained.", "points": ["-2.73 | -2.79 | 2.596 | (3.722)", "-2.00 | -2.04 | 1.400 | (2.460)", "-1.31 | -1.34 | 0.598 | 1.512", "-0.62 | -0.64 | 0.136 | 0.799", "0.00 | 0.00 | 0.000 | 0.331", "0.25 | 0.26 | 0.023 | 0.194", "0.50 | 0.51 | 0.091 | 0.090", "0.75 | 0.77 | 0.208 | 0.024", "1.00 | 1.02 | 0.375 | 0.000", "1.62 | 1.65 | 1.023 | 0.173", "2.12 | 2.16 | (1.827) | 0.646", "2.57 | 2.63 | (2.827) | 1.448", "3.01 | 3.07 | – | 2.656"]}, "host_crystal": {"primitive_cell_Å": ["3.0779 0.0000 0.0000", "-1.5390 2.6655 0.0000", "0.0000 0.0000 10.0772"], "supercell_matrix": [[0, 4, 0], [2, -1, -1], [-5, -2, 0]], "nearest_image_Å": 12.3, "means_over_directions_in_r²SCAN": {"optical_permittivity": 6.64, "static_permittivity": 10.0, "mean_longitudinal_optical_phonon_meV": 121}, "masses_of_one_band_and_valley_in_HSE06": {"electron": {"density_of_states": 0.35, "harmonic_mean": 0.34}, "hole": {"density_of_states": 1.6, "harmonic_mean": 0.68}}}, "run_times": ["HSE06 relaxation and search for lower electronic states in our DFT code, 3 runs (161 atoms): 22 to 27 s each on one H200.", "HSE06 in our DFT code: both charges' relaxations, the points of both curves, and the searches for lower electronic states (161 atoms): 166 s on one H200.", "HSE06 relaxation of the perfect supercell, and band edges in the primitive cell, in our DFT code (160 atoms): 12 s on one H200.", "HSE06 electron–phonon couplings with the band edges in our DFT code (161 atoms): 102 s on one H200.", "DD-r²SCAN in our DFT code: both charges' relaxations, the points of both curves, and the searches for lower electronic states (161 atoms): 191 s on one H100.", "DD-r²SCAN relaxation of the perfect supercell, and band edges in the primitive cell, in our DFT code (160 atoms): 15 s on one H100.", "HISS in our DFT code: both charges' relaxations, the points of both curves, and the searches for lower electronic states (161 atoms): 235 s on one H200.", "HISS relaxation of the perfect supercell, and band edges in the primitive cell, in our DFT code (160 atoms): 33 s on one H200.", "r²SCAN in our DFT code: both charges' relaxations, the points of both curves, and the searches for lower electronic states (161 atoms): 427 s on 32 vCPUs (AMD EPYC).", "r²SCAN relaxation of the perfect supercell, and band edges in the primitive cell, in our DFT code (160 atoms): 17 s on 32 vCPUs (AMD EPYC)."]}